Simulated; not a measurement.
{"formula": "Cd2TeS", "space_group": "R3m", "property": "refractive index and optical absorption", "method": {"name": "r²SCAN+rVV10 by independent particles, moved to HSE06's gap, without excitons, local fields, phonons or spin–orbit coupling", "program": "dft", "known_error": "In our tests on 54 crystals with direct gaps over 1.2 eV, it missed the refractive index measured below the gap by 3% on average, while Abbe numbers were about a quarter too high, and absorption near the edge was often only half the measured."}, "notes": ["The remaining notes are on the crystal's structure and ground state.", "The ground state's two gaps alone don't show whether spin–orbit coupling has inverted the bands.", "With spin–orbit coupling a gap in r²SCAN+rVV10 is usually too narrow, unless the bands are inverted, so it needn't be nearer the real one than the gap without."], "caution": "Some of these results are doubtful; see the notes after them.", "values": {"refractive_index_at_long_wavelengths": 2.56, "electronic_permittivity": 6.54, "refractive_index_at_589_nm": 2.67, "refractive_index_at_589_nm_by_polarisation": {"across c": 2.63, "along c": 2.77}, "birefringence_at_long_wavelengths": 0.002, "birefringence_at_589_nm": 0.142, "abbe_number": null, "onset_of_direct_absorption_at_1_per_μm_eV": 0.94, "onset_above_band_gap_eV": 0.05, "onset_of_direct_absorption_at_10_per_μm_eV": 3.23, "direct_absorption_at_589_nm_per_μm": 3.7, "efficiency_of_an_ideal_solar_cell_0.5_μm_thick_by_direct_absorption_percent": 24.8}, "structure": {"cell": {"a": 4.365, "c": 21.5}, "sites": [["Cd", "3a", 0, 0, 0], ["Cd", "3a", 0, 0, 0.4827], ["Te", "3a", 0, 0, 0.6138], ["S", "3a", 0, 0, 0.1175]], "relaxed_in": "r²SCAN+rVV10", "starting_structure": "a calculated one from the Alexandria database"}, "ground_state": {"method": "r²SCAN+rVV10", "program": "dft", "energy_above_hull_meV_per_atom": 52, "magnetic_order": "none"}, "notes_on_the_results": {"notes": ["Every transition is moved up by 0.46 eV, which makes the least direct gap 0.88 eV, as in HSE06. That is also its band gap.", "The transition across r²SCAN+rVV10's least direct gap, at Γ, is allowed: its Kane energy 2|p|²/m is 1.93 eV, as a mean over polarisations (2.9 across c and 0.00 along c). That is summed over the 2 transitions within about 0.03 eV of the lowest.", "Some polarisation reaches 1 per μm at 0.91 eV, and at 1.59 eV all of them do, a spread of 0.69 eV. By axis, it is first reached at 0.91 eV across c and 1.59 eV along c.", "Up to 8 eV, the mean ε₂, smoothed, has a peak of 11 at 5.5 eV.", "Light of 589 nm lies above the direct gap, so the index there is the real part of a complex one, which we haven't tested and which can change fast with the wavelength. The mean index rises by 0.0912 from 656 to 486 nm, for an Abbe number of 18.4, which doesn't count, since the crystal absorbs at or near those wavelengths.", "Sunlight (AM1.5G) offers 52.1 mA/cm² above the band gap of 0.88 eV, of which a film 500 nm thick on a mirror, with no reflection at its front, absorbs 45.4. With only the radiative loss of a perfect absorber with that gap, a film's efficiency would be 24.8%. That is as uncertain as the absorption near the edge.", "The shift exceeds the gap that it corrects, so the strength of the absorption near the edge is uncertain. If p, d or f levels of Te form a band edge, spin–orbit coupling mixes them, which can shrink the spread between polarisations.", "Spin–orbit coupling, which is left out, narrows the least direct gap by 0.29 eV, and may move the onsets by as much. The absorption at 589 nm could then be much stronger. A solar cell's efficiency could be far from this one.", "The onsets share the error of HSE06's gap. In our tests on 27 semiconductors to which it gave under 1 eV, HSE06 missed the measured gap by 0.2 eV on average.", "The remaining notes are on the crystal's structure and ground state.", "Another structure of this formula, one from Alexandria in space group I-42d, lies 33 meV per atom below the crystal.", "In r²SCAN+rVV10, a gap as narrow as this crystal's is often half the real one, or less."]}, "run_times": {"this_property": ["HSE06 single point with band energies (4 atoms, 108 k-points, bands at 1 k-point): 16 s on 16 vCPUs (AMD EPYC).", "r²SCAN+rVV10 single point with independent-particle optics, 2 runs (4 atoms, 256 k-points): 16 s (1 k-point for the optics, 6 empty bands) and 4.4 min (22 empty bands) on 4 vCPUs (AMD EPYC).", "Together these used 23 vCPU-minutes."]}}